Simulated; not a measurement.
{"formula": "Sr8Au2Zn", "space_group": "C2/m", "property": "orbital make-up of the electronic states", "method": {"name": "r²SCAN, with Löwdin's projections of the states", "program": "our DFT code", "known_error": "In our tests on 61 crystals, our DFT code and VASP agreed within 0.05 eV on a centre and 1 point on a share nine times in ten, but another choice of orbitals often changes a share by 10 to 60% of itself, and typically moves a centre by 0.1 eV, or by 0.3 for an early metal's d and 0.7 for a metal's p."}, "notes": ["Our DFT code projects the states on free atoms' orbitals, made orthogonal by Löwdin's method, and our own script averages over energy, so counts and shares are approximate.", "The values leave out spin–orbit coupling."], "caution": "Some of these results are doubtful; see the notes after them.", "structure": {"cell": {"a": 21.166, "b": 5.309, "c": 7.912, "beta": 104.88}, "sites": [["Sr", "4i", 0.0917, 0, 0.4414], ["Sr", "4i", 0.1731, 0, 0.9691], ["Sr", "4i", 0.2874, 0, 0.666], ["Sr", "4i", 0.4568, 0, 0.1973], ["Au", "4i", 0.3093, 0, 0.2797], ["Zn", "2a", 0, 0, 0]], "relaxed_in": "r²SCAN", "starting_structure": "a calculated one from the Alexandria database"}, "values": {"filled_shells": null, "shares_at_the_fermi_level_percent": null}, "ground_state": {"method": "r²SCAN", "program": "our DFT code", "energy_above_hull_meV_per_atom": 85, "magnetic_order": "ferromagnetic", "kind_of_order_is_decided_in_this_method": false}, "notes_on_the_results": {"notes": ["A run for this analysis departs from the ground state's: a moment differs by 0.19 μB. So one of the two isn't converged, or they are in different states. For that reason its figures, which follow, don't count as the crystal's values. Filled states per atom, of the shells that this analysis covers, with their centre, and in brackets their mean energies around the 10% and the 90% mark: Au 5d, 9.9 electrons at −4.53 eV (−4.62 to −4.45); Zn 3d, 10.0 electrons at −7.18 eV (−7.22 to −7.14). Energies are from the Fermi level, and states are counted down to −12 eV, or −17 for Zn 3d. A shell may have gaps between its marks, and a little weight in a distant band can pull either one far out.", "A run for this analysis departs from the ground state's: a moment differs by 0.19 μB. So one of the two isn't converged, or they are in different states. For that reason its figures, which follow, don't count as the crystal's values. States at the Fermi level, per eV and per atom of each element: Sr 4d 0.986, Au 5d 0.048 and Zn 3d 0.005. So the states there are 75% Sr 4d, 1% Au 5d and 24% in other orbitals. The d shell of Sr is wide enough to take in part of its neighbours' states, so its share can be too high. All the states, of both spins, per eV and atom: 0.961 at the Fermi level. Below it they average 0.911 over 0.3 eV and 0.563 over 1.5 eV, and above it 1.280 and 0.984. Within 1.5 eV of the Fermi level, and averaged over about 0.1 eV, that density is highest (1.34) at +1.45 eV. It is lowest (0.25) at −1.10 eV.", "The remaining notes are on the crystal's structure and ground state.", "The magnetic order is undecided, since no order with opposed spins was tried. DFT often gives a metal weak moments that the real one lacks, so this one's may not be real."]}, "run_times": {"this_property": ["Our DFT code, r²SCAN single point with density of states, 8 runs (11 atoms, 1,521-point k-mesh for the density of states, spin-polarised): from 4.7 min (245 k-points) to 22 min (847 k-points) on 16 vCPUs, summing to 1.7 h.", "Of these, the runs added for the analysis of the shells (methods run: r²SCAN) used 15 vCPU-hours.", "Of these, the runs added for the analysis of the Fermi level (methods run: r²SCAN) used 12 vCPU-hours.", "A calculation may also rest on runs that weren't added for it."]}}